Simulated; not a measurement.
{"formula": "SrHf(AsO4)2", "space_group": "C2/m", "property": "band gap under pressure", "method": {"name": "r²SCAN, from cells of slightly less and more volume with the shape and atoms relaxed, at 0 K", "program": "dft", "known_error": "In our tests of r²SCAN on nine mostly stiff crystals without moments, the gap's dE/d ln V was on average 1.0 eV from the measured one and its dE/dP 7 meV per GPa, though a soft crystal's error per GPa can be many times that."}, "notes": ["The slopes leave out spin–orbit coupling, which can change them.", "The remaining notes are on the crystal's structure and ground state.", "The gap in r²SCAN is typically 20 to 30% too narrow, by our tests."], "values": {"gap_slope_with_pressure_meV_per_GPa": 29.7, "gap_slope_with_log_volume_eV": -1.41, "least_direct_gap_slope_with_log_volume_eV": -1.41, "hydrostatic_bulk_modulus_GPa": 47.7}, "structure": {"cell": {"a": 8.433, "b": 5.583, "c": 7.578, "beta": 92.24}, "sites": [["Sr", "2a", 0, 0, 0], ["Hf", "2c", 0, 0, 0.5], ["As", "4i", 0.3667, 0, 0.7268], ["O", "4i", 0.2374, 0, 0.5525], ["O", "4i", 0.2939, 0, 0.9258], ["O", "8j", 0.0193, 0.2503, 0.296]], "relaxed_in": "r²SCAN", "starting_structure": "a calculated one, made by putting other elements into a structure from the Materials Project or the Crystallography Open Database and relaxing it with the learned potential PET-OMat"}, "ground_state": {"method": "r²SCAN", "program": "dft", "energy_above_hull_meV_per_atom": 7, "band_gap_eV": 4.63, "band_gap_with_spin_orbit_eV": 4.63, "magnetic_order": "none"}, "notes_on_the_results": {"notes": ["With 2% less and more volume (steps of 0.02 in ln V), and the shape and atoms relaxed, the pressure changes by +0.97 and −0.93 GPa, which is a bulk modulus of 47.7 GPa. Each 1% of volume changes a by 0.61%, b by 0.07% and c by 0.31%, and the angles too.", "The r²SCAN gap changes by +29 meV when squeezed and by −28 meV when stretched, so dE/d ln V is −1.41 eV and dE/dP is 29.7 meV per GPa.", "The gap stays direct, so the least direct gap has nearly the same slope."]}, "run_times": {"this_property": ["r²SCAN relaxation in a fixed cell, 9 runs (12 atoms, 240 k-points): from 9 s (2 steps) to 38 s (7 steps) on 16 vCPUs (AMD EPYC), summing to 2.7 min.", "r²SCAN single point with band energies, 3 runs (12 atoms): from 15 s (63 k-points, bands at 54 k-points) to 16 s (48 k-points, bands at 54 k-points) on 4 vCPUs (AMD EPYC), summing to 46 s.", "Together these used 47 vCPU-minutes."]}}